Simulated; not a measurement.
{"formula": "CsNH2SO3", "space_group": "P2_1/c", "property": "electronic permittivity and Born charges", "method": {"name": "HSE06 perturbation theory, with the ions held, on the structure from r²SCAN", "program": "dft", "known_error": "In our tests of HSE06 on 19 crystals without moments, the electronic permittivity was typically 2% from the measured one, and at worst 35% too low, but no tested crystal was molecular or hydrogen-bonded."}, "notes": ["The indices and the reflectance, at normal incidence, hold well below the gap and above the vibrations, and the polarisability is by Clausius and Mossotti's relation. A single permittivity is a mean over directions, and the single index and the reflectance follow from the mean electronic permittivity. The principal indices are listed lowest first, and the birefringence is their spread.", "Tensors have x along a and y in the plane of a and b, and a Born tensor is that of the atom at its site's listed position, with a row for each direction of the field. An element's sites are numbered in the structure's order.", "The structure's stability wasn't tested in HSE06.", "The remaining notes are on the crystal's structure and ground state.", "The gap in r²SCAN is typically 20 to 30% too narrow, by our tests."], "caution": "The crystal's structure or ground state is in some doubt; see the notes after the results.", "values": {"electronic_permittivity": 2.31, "refractive_index": 1.52, "principal_refractive_indices": [1.511, 1.525, 1.527], "birefringence": 0.016, "reflectance_below_the_gap": 0.043, "electronic_polarisability_Å3_per_formula_unit": 8.62, "electronic_permittivity_tensor": [[2.32, 0, -0.02], [0, 2.33, 0], [-0.02, 0, 2.29]], "born_charges_e": [{"site": "Cs", "mean": 1.37, "tensor": [[1.39, -0.04, 0.05], [0.01, 1.44, -0.03], [0.05, -0.03, 1.27]]}, {"site": "N", "mean": -1.12, "tensor": [[-0.85, 0, 0.13], [0.05, -1.09, 0.25], [0.11, 0.26, -1.42]]}, {"site": "H1", "mean": 0.43, "tensor": [[0.35, -0.05, -0.23], [-0.04, 0.32, 0.21], [-0.26, 0.22, 0.62]]}, {"site": "H2", "mean": 0.36, "tensor": [[0.55, 0.09, 0], [0.14, 0.36, -0.02], [0.04, 0.03, 0.18]]}, {"site": "S", "mean": 3.16, "tensor": [[3.2, 0.01, -0.09], [-0.06, 3.33, 0.1], [-0.04, -0.1, 2.94]]}, {"site": "O1", "mean": -1.35, "tensor": [[-1.92, 0.4, -0.12], [0.46, -1.15, -0.01], [-0.19, 0.04, -0.99]]}, {"site": "O2", "mean": -1.38, "tensor": [[-1.16, 0.18, 0.2], [0.24, -1.48, -0.54], [0.17, -0.48, -1.51]]}, {"site": "O3", "mean": -1.46, "tensor": [[-1.55, 0.56, 0.05], [0.59, -1.74, -0.08], [0.13, -0.2, -1.1]]}]}, "structure": {"cell": {"a": 8.231, "b": 7.61, "c": 8.431, "beta": 116.14}, "sites": [["Cs", "4e", 0.1846, 0.1449, 0.4433], ["N", "4e", 0.3573, 0.5325, 0.6443], ["H", "4e", 0.3663, 0.6084, 0.7481], ["H", "4e", 0.4841, 0.0104, 0.1693], ["S", "4e", 0.277, 0.6509, 0.4605], ["O", "4e", 0.105, 0.7209, 0.4431], ["O", "4e", 0.2581, 0.525, 0.3218], ["O", "4e", 0.4064, 0.7089, 0.9764]], "relaxed_in": "r²SCAN", "starting_structure": "a measured one from the Crystallography Open Database"}, "ground_state": {"method": "r²SCAN", "program": "dft", "energy_above_hull_meV_per_atom": 60, "magnetic_order": "none"}, "notes_on_the_results": {"notes": ["The remaining notes are on the crystal's structure and ground state.", "Learned potentials relaxed some other structures of this formula and put them higher, and DFT didn't calculate them, so one may still be lower."]}, "run_times": {"this_property": ["HSE06 single point (32 atoms, 6 k-points): 14 s on 16 vCPUs (AMD EPYC).", "HSE06 DFPT permittivity and Born charges with their ground state (32 atoms, 6 k-points, further k-points of its own for the field's response): 1.7 min on 16 vCPUs (AMD EPYC).", "Together these used 30 vCPU-minutes."]}}